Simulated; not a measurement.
{"formula": "C11H11NO4", "space_group": "P2_1", "property": "electric field gradients and quadrupole couplings", "method": {"name": "r²SCAN+rVV10", "program": "dft", "known_error": "In our tests on 74 crystals, 83 quadrupole couplings of various elements lay typically 10% from the measured ones, and within 25% four times in five, though small ones can be far off."}, "notes": ["The gradients are for atoms at rest. Vzz is the tensor's principal value of largest size. A coupling is the size of eQVzz/h, for the isotope's tabulated quadrupole moment Q (Stone, IAEA, INDC(NDS)-0833, 2021). A site's number counts its element's sites in the structure's order.", "Our tests had no ²H, and no ¹⁴N in a molecule. Where water or a CH₃, NH₃ or NH₄ group turns, a measured coupling is an average, and can be far smaller.", "The remaining notes are on the crystal's structure and ground state.", "In a crystal of molecules, the gap in r²SCAN+rVV10 was typically 35 to 45% narrower than by G₀W₀ in our tests."], "caution": "Some of these results are doubtful; see the notes after them.", "structure": {"cell": {"a": 8.059, "b": 5.922, "c": 10.663, "beta": 107.33}, "sites": [["C", "2a", 0.0227, 0, 0.3275], ["C", "2a", 0.0277, 0.2263, 0.159], ["C", "2a", 0.1124, 0.3584, 0.2872], ["C", "2a", 0.1603, 0.7954, 0.9058], ["C", "2a", 0.3059, 0.3915, 0.3132], ["C", "2a", 0.3417, 0.1009, -0.0011], ["C", "2a", 0.3633, 0.593, 0.2723], ["C", "2a", 0.3417, 0.9579, 0.657], ["C", "2a", 0.4264, 0.2239, 0.3701], ["C", "2a", 0.398, 0.7569, 0.6158], ["C", "2a", 0.461, 0.1267, 0.7122], ["H", "2a", 0.05, 0.5224, 0.2846], ["H", "2a", 0.0599, 0.2518, 0.4691], ["H", "2a", 0.1, 0.2402, 0.0881], ["H", "2a", 0.2051, 0.9851, 0.6452], ["H", "2a", 0.2694, 0.7237, 0.2286], ["H", "2a", 0.3282, 0.2835, -0.0069], ["H", "2a", 0.3049, 0.6258, 0.5716], ["H", "2a", 0.3845, 0.0681, 0.4049], ["H", "2a", 0.3886, 0.044, 0.1006], ["H", "2a", 0.4289, 0.0428, 0.9455], ["H", "2a", 0.4163, 0.2843, 0.7428], ["O", "2a", 0.0287, 0.9963, 0.2005], ["O", "2a", 0.0149, 0.3315, 0.621], ["O", "2a", 0.1685, 0.0126, 0.9379], ["O", "2a", 0.2828, 0.6693, 0.9244], ["N", "2a", 0.0649, 0.2068, 0.3779]], "relaxed_in": "r²SCAN+rVV10", "starting_structure": "a measured one from the Crystallography Open Database"}, "values": {"sites": {"C1": {"Vzz_1e21_V_per_m2": -2.57, "asymmetry": 0.7}, "C2": {"Vzz_1e21_V_per_m2": 3.99, "asymmetry": 0.37}, "C3": {"Vzz_1e21_V_per_m2": 2.82, "asymmetry": 0.71}, "C4": {"Vzz_1e21_V_per_m2": 3.39, "asymmetry": 0.95}, "C5": {"Vzz_1e21_V_per_m2": 2.46, "asymmetry": 0.57}, "C6": {"Vzz_1e21_V_per_m2": 5.46, "asymmetry": 0.11}, "C7": {"Vzz_1e21_V_per_m2": 2.8, "asymmetry": 0.17}, "C8": {"Vzz_1e21_V_per_m2": 3.02, "asymmetry": 0.1}, "C9": {"Vzz_1e21_V_per_m2": 2.9, "asymmetry": 0.07}, "C10": {"Vzz_1e21_V_per_m2": 3.02, "asymmetry": 0.15}, "C11": {"Vzz_1e21_V_per_m2": 3.05, "asymmetry": 0.12}, "H1": {"Vzz_1e21_V_per_m2": 2.52, "asymmetry": 0.05, "isotope": "2H", "quadrupole_coupling_size_MHz": 0.174, "highest_NQR_line_MHz": 0.133}, "H2": {"Vzz_1e21_V_per_m2": 3.03, "asymmetry": 0.2, "isotope": "2H", "quadrupole_coupling_size_MHz": 0.21, "highest_NQR_line_MHz": 0.168}, "H3": {"Vzz_1e21_V_per_m2": 2.71, "asymmetry": 0.06, "isotope": "2H", "quadrupole_coupling_size_MHz": 0.187, "highest_NQR_line_MHz": 0.143}, "H4": {"Vzz_1e21_V_per_m2": 2.91, "asymmetry": 0.04, "isotope": "2H", "quadrupole_coupling_size_MHz": 0.201, "highest_NQR_line_MHz": 0.153}, "H5": {"Vzz_1e21_V_per_m2": 2.81, "asymmetry": 0.07, "isotope": "2H", "quadrupole_coupling_size_MHz": 0.194, "highest_NQR_line_MHz": 0.149}, "H6": {"Vzz_1e21_V_per_m2": 2.7, "asymmetry": 0.09, "isotope": "2H", "quadrupole_coupling_size_MHz": 0.187, "highest_NQR_line_MHz": 0.144}, "H7": {"Vzz_1e21_V_per_m2": 2.89, "asymmetry": 0.06, "isotope": "2H", "quadrupole_coupling_size_MHz": 0.2, "highest_NQR_line_MHz": 0.153}, "H8": {"Vzz_1e21_V_per_m2": 2.84, "asymmetry": 0.07, "isotope": "2H", "quadrupole_coupling_size_MHz": 0.197, "highest_NQR_line_MHz": 0.151}, "H9": {"Vzz_1e21_V_per_m2": 2.76, "asymmetry": 0.09, "isotope": "2H", "quadrupole_coupling_size_MHz": 0.191, "highest_NQR_line_MHz": 0.147}, "H10": {"Vzz_1e21_V_per_m2": 2.79, "asymmetry": 0.08, "isotope": "2H", "quadrupole_coupling_size_MHz": 0.193, "highest_NQR_line_MHz": 0.149}, "H11": {"Vzz_1e21_V_per_m2": 2.85, "asymmetry": 0.05, "isotope": "2H", "quadrupole_coupling_size_MHz": 0.197, "highest_NQR_line_MHz": 0.151}, "O1": {"Vzz_1e21_V_per_m2": 16.0, "asymmetry": 0.85, "isotope": "17O", "quadrupole_coupling_size_MHz": 9.93, "highest_NQR_line_MHz": 2.69}, "O2": {"Vzz_1e21_V_per_m2": -12.1, "asymmetry": 0.72, "isotope": "17O", "quadrupole_coupling_size_MHz": 7.51, "highest_NQR_line_MHz": 2.08}, "O3": {"Vzz_1e21_V_per_m2": 15.2, "asymmetry": 0.35, "isotope": "17O", "quadrupole_coupling_size_MHz": 9.39, "highest_NQR_line_MHz": 2.75}, "O4": {"Vzz_1e21_V_per_m2": -15.0, "asymmetry": 0.09, "isotope": "17O", "quadrupole_coupling_size_MHz": 9.31, "highest_NQR_line_MHz": 2.79}, "N": {"Vzz_1e21_V_per_m2": -8.57, "asymmetry": 0.3, "Vzz_axis": "at 89° to the line to its nearest atom, an H", "isotope": "14N", "quadrupole_coupling_size_MHz": 4.24, "highest_NQR_line_MHz": 3.5}}}, "ground_state": {"method": "r²SCAN+rVV10", "program": "dft", "energy_above_hull_meV_per_atom": 205, "magnetic_order": "none"}, "notes_on_the_results": {"notes": ["By Löwdin's projections, N's p orbital along the axis of Vzz holds 1.64 electrons, and the two across it 1.24 each on average. These counts move charge from anions to cations, so they compare only between sites with like neighbours, and to about 0.03 electron. In our tests such counts followed large changes of a gradient, but not always those of about 10%.", "Where the asymmetry is near 1, Vzz's sign and axis say little.", "The remaining notes are on the crystal's structure and ground state.", "Its volume ends 5% smaller than in the measured structure from which it began. The calculation leaves out thermal and zero-point expansion."]}, "run_times": {"this_property": ["r²SCAN+rVV10 single point with electric field gradients (54 atoms, 96 k-points): 29 s on 16 vCPUs (Intel Xeon).", "r²SCAN+rVV10 single point (54 atoms, 96 k-points): 43 s on 16 vCPUs (Intel Xeon).", "Together these used 19 vCPU-minutes."]}}